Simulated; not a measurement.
{"formula": "Sr4IrGe", "space_group": "C2/c", "property": "electric field gradients and quadrupole couplings", "method": {"name": "r²SCAN", "program": "our DFT code", "known_error": "In our tests on 74 crystals, none a known magnet or with a U, 83 quadrupole couplings lay typically 10% from the measured ones, but small ones can be far off, and in four salts with nearly degenerate d orbitals Fe's Mössbauer splittings were mostly 1.6 to 3 times too large."}, "notes": ["The gradients are for atoms at rest. Vzz is the tensor's principal value of largest size. A coupling is the size of eQVzz/h, for the isotope's tabulated quadrupole moment Q (Stone, IAEA, INDC(NDS)-0833, 2021). A site's number counts its element's sites in the structure's order. The gradients are calculated with harder PAW data than usual, which can change the gradients at elements other than Ir by about a tenth.", "Spin–orbit coupling is left out, which can move the gradients at and beside Ir. In our tests it moved some heavy elements' by next to nothing, and Bi's in Bi₂Se₃ by over half.", "The gradient at Ir is less sure than the known error says. In our repeats of gradients over 0.3 × 10²¹ V/m² that passed our other checks, our DFT code's and VASP's sizes differed by over a quarter at 17 of 48 sites of Ni and 12 of 44 of Ir, against 4% of all others.", "The gradients are those of the magnetic state, whose order, uneven filling of the orbitals or slight distortion can give a site a gradient or an asymmetry that the structure's symmetry forbids. Where it makes a site's atoms differ, the largest is given. An NQR line leaves out the hyperfine field of that order, which would split it."], "caution": "Some of these results are doubtful; see the notes after them.", "structure": {"cell": {"a": 9.747, "b": 14.244, "c": 6.842, "beta": 121.89}, "sites": [["Sr", "8f", 0.1203, 0.1724, 0.0835], ["Sr", "8f", 0.2076, 0.4414, 0.2799], ["Ir", "4e", 0, 0.0013, 0.25], ["Ge", "4e", 0, 0.6366, 0.25]], "relaxed_in": "r²SCAN", "starting_structure": "a guess, made by putting other elements into a known structure and scaling its cell"}, "values": {"sites": {"Sr1": {"Vzz_1e21_V_per_m2": 4.26, "asymmetry": 0.84, "isotope": "87Sr", "quadrupole_coupling_size_MHz": 31.4, "highest_NQR_line_MHz": 4.93}, "Sr2": {"Vzz_1e21_V_per_m2": -6.59, "asymmetry": 0.86, "isotope": "87Sr", "quadrupole_coupling_size_MHz": 48.6, "highest_NQR_line_MHz": 7.6}, "Ge": {"Vzz_1e21_V_per_m2": 8.06, "asymmetry": 0.3, "isotope": "73Ge", "quadrupole_coupling_size_MHz": 38.2, "highest_NQR_line_MHz": 6.32}}}, "ground_state": {"method": "r²SCAN", "program": "our DFT code", "energy_above_hull_meV_per_atom": 86, "magnetic_order": "ferromagnetic", "kind_of_order_is_decided_in_this_method": false}, "notes_on_the_results": {"notes": ["At Ir, a coarser mesh of k-points changes the gradient by 6%.", "By Löwdin's projections, Ir's d orbitals hold 8.33 electrons, and dxy + dx²−y² − (dxz + dyz)/2 − dz² is +0.14, with z along the axis of Vzz. These counts move charge from anions to cations, so they compare only between sites with like neighbours, and to about 0.03 electron. A positive imbalance makes Vzz more positive, but uneven p orbitals, which aren't counted, often outweigh it.", "At Sr1, Sr2 and Ge, a coarser mesh of k-points may change the gradient by up to a quarter, or by 0.04 × 10²¹ V/m² where it is small.", "Where the asymmetry is near 1, Vzz's sign and axis say little.", "The remaining notes are on the crystal's structure and ground state.", "The magnetic order is undecided, since a rougher run with opposed spins, which are slight within the atomic spheres, ended near or below parallel spins and wasn't followed up. DFT often gives a metal weak moments that the real one lacks, so this one's may not be real."]}, "run_times": {"this_property": ["Our DFT code, r²SCAN single point with electric field gradients, 2 runs (12 atoms, spin-polarised, 800 eV cutoff): 3.5 min (240 k-points) and 6.5 min (480 k-points) on 16 vCPUs (AMD EPYC).", "Our DFT code, r²SCAN single point (12 atoms, 240 k-points, spin-polarised): 1.9 min on 16 vCPUs (AMD EPYC).", "Together these used 3.2 vCPU-hours."]}}